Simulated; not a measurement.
{"formula": "Rb2V3O8", "space_group": "P4bm", "property": "infrared spectrum", "method": {"name": "r²SCAN+U (U = 1 eV on V), from the harmonic vibrations at Γ and the Born charges, with those charges from Berry phases, and with the electronic permittivity in HSE06", "program": "dft", "known_error": "In our tests of r²SCAN on 200 measured infrared and Raman lines of 41 crystals, half of the frequencies were within 1.6% and nine in ten within 7%, soft ones worst, but no intensity was compared with a measurement; none of those tests was on a magnet."}, "notes": ["In our tests HSE06's electronic permittivity was 5% below the measured one in MnO, and 7 to 25% below PBEsol+U's in four oxides.", "By symmetry, the optical modes are 6B1 + 10B2, seen in Raman spectra alone; 11A1 + 20E, seen in both Raman and infrared spectra; and 8A2, seen in neither.", "Only a few kinds of bond are examined in naming a mode's motion, so it may also stretch others.", "The lines are at their harmonic, transverse frequencies. Stability away from Γ wasn't calculated. Intensities are areas, averaged over directions and for a mole of the formula as it's written. A relative one has the largest as 100, and is null where symmetry forbids the line. Brackets give the direction of the field that is absorbed. Only the main shares of the kinetic energy are given.", "The remaining notes are on the crystal's structure and ground state.", "r²SCAN+U can choose the wrong magnetic order, or give one to a crystal that really has none.", "A U can give moments to a compound with one d electron that really has none, as it does the metal SrVO₃, and VO₂, whose ions really pair."], "caution": "Some of these results are doubtful; see the notes after them.", "values": {"infrared_active_lines": 31, "strongest_line_cm-1": 809, "its_intensity_km_per_mol": 3434, "total_intensity_km_per_mol": 9997, "highest_polar_longitudinal_frequency_cm-1": 1050, "lines": [{"frequency_cm-1": 35, "symmetry": "B1", "relative_intensity": null, "raman_active": true, "kinetic_energy": "Rb 99%"}, {"frequency_cm-1": 41, "symmetry": "E (⊥ c)", "relative_intensity": 0, "raman_active": true, "kinetic_energy": "Rb 67%, O 20%"}, {"frequency_cm-1": 46, "symmetry": "A2", "relative_intensity": null, "raman_active": false, "kinetic_energy": "Rb 83%"}, {"frequency_cm-1": 70, "symmetry": "E (⊥ c)", "relative_intensity": 0, "raman_active": true, "kinetic_energy": "Rb 75%, O 16%"}, {"frequency_cm-1": 74, "symmetry": "A1 (∥ c)", "relative_intensity": 0, "raman_active": true, "kinetic_energy": "Rb 74%, O 19%"}, {"frequency_cm-1": 82, "symmetry": "B2", "relative_intensity": null, "raman_active": true, "kinetic_energy": "Rb 100%"}, {"frequency_cm-1": 83, "symmetry": "A2", "relative_intensity": null, "raman_active": false, "kinetic_energy": "O 54%, V 30%, Rb 16%"}, {"frequency_cm-1": 90, "symmetry": "E (⊥ c)", "relative_intensity": 0, "raman_active": true, "kinetic_energy": "Rb 47%, O 37%, V 16%"}, {"frequency_cm-1": 98, "symmetry": "A1 (∥ c)", "relative_intensity": 2, "raman_active": true, "kinetic_energy": "Rb 64%, O 19%, V 17%"}, {"frequency_cm-1": 99, "symmetry": "B2", "relative_intensity": null, "raman_active": true, "kinetic_energy": "V 37%, O 34%, Rb 29%"}, {"frequency_cm-1": 99, "symmetry": "E (⊥ c)", "relative_intensity": 0, "raman_active": true, "kinetic_energy": "Rb 46%, O 34%, V 20%"}, {"frequency_cm-1": 111, "symmetry": "B2", "relative_intensity": null, "raman_active": true, "kinetic_energy": "Rb 69%, O 16%, V 15%"}, {"frequency_cm-1": 111, "symmetry": "B1", "relative_intensity": null, "raman_active": true, "kinetic_energy": "O 73%, V 26%"}, {"frequency_cm-1": 119, "symmetry": "E (⊥ c)", "relative_intensity": 0, "raman_active": true, "kinetic_energy": "O 50%, V 32%, Rb 18%"}, {"frequency_cm-1": 127, "symmetry": "E (⊥ c)", "relative_intensity": 0, "raman_active": true, "kinetic_energy": "O 74%, V 22%"}, {"frequency_cm-1": 145, "symmetry": "A2", "relative_intensity": null, "raman_active": false, "kinetic_energy": "O 88%"}, {"frequency_cm-1": 156, "symmetry": "A1 (∥ c)", "relative_intensity": 0, "raman_active": true, "kinetic_energy": "O 53%, V 26%, Rb 21%"}, {"frequency_cm-1": 173, "symmetry": "B2", "relative_intensity": null, "raman_active": true, "kinetic_energy": "O 78%, V 19%"}, {"frequency_cm-1": 178, "symmetry": "E (⊥ c)", "relative_intensity": 0, "raman_active": true, "kinetic_energy": "O 80%, V 16%"}, {"frequency_cm-1": 189, "symmetry": "A1 (∥ c)", "relative_intensity": 0, "raman_active": true, "kinetic_energy": "O 64%, V 34%"}, {"frequency_cm-1": 190, "symmetry": "E (⊥ c)", "relative_intensity": 0, "raman_active": true, "kinetic_energy": "O 73%, V 27%"}, {"frequency_cm-1": 191, "symmetry": "A2", "relative_intensity": null, "raman_active": false, "kinetic_energy": "O 61%, V 39%"}, {"frequency_cm-1": 231, "symmetry": "E (⊥ c)", "relative_intensity": 0, "raman_active": true, "kinetic_energy": "O 89%"}, {"frequency_cm-1": 234, "symmetry": "A1 (∥ c)", "relative_intensity": 0, "raman_active": true, "kinetic_energy": "O 73%, V 27%"}, {"frequency_cm-1": 270, "symmetry": "E (⊥ c)", "relative_intensity": 0, "raman_active": true, "kinetic_energy": "O 84%, V 16%"}, {"frequency_cm-1": 294, "symmetry": "B1", "relative_intensity": null, "raman_active": true, "kinetic_energy": "O 82%, V 18%"}, {"frequency_cm-1": 299, "symmetry": "E (⊥ c)", "relative_intensity": 0, "raman_active": true, "kinetic_energy": "O 70%, V 30%"}, {"frequency_cm-1": 327, "symmetry": "B2", "relative_intensity": null, "raman_active": true, "kinetic_energy": "O 80%, V 20%"}, {"frequency_cm-1": 340, "symmetry": "E (⊥ c)", "relative_intensity": 2, "raman_active": true, "kinetic_energy": "O 87%"}, {"frequency_cm-1": 341, "symmetry": "A2", "relative_intensity": null, "raman_active": false, "kinetic_energy": "O 64%, V 36%"}, {"frequency_cm-1": 341, "symmetry": "B1", "relative_intensity": null, "raman_active": true, "kinetic_energy": "O 98%"}, {"frequency_cm-1": 348, "symmetry": "B1", "relative_intensity": null, "raman_active": true, "kinetic_energy": "O 81%, V 19%"}, {"frequency_cm-1": 354, "symmetry": "B2", "relative_intensity": null, "raman_active": true, "kinetic_energy": "O 97%"}, {"frequency_cm-1": 355, "symmetry": "A1 (∥ c)", "relative_intensity": 0, "raman_active": true, "kinetic_energy": "O 85%"}, {"frequency_cm-1": 360, "symmetry": "E (⊥ c)", "relative_intensity": 3, "raman_active": true, "kinetic_energy": "O 80%, V 20%"}, {"frequency_cm-1": 369, "symmetry": "E (⊥ c)", "relative_intensity": 14, "raman_active": true, "kinetic_energy": "O 75%, V 25%"}, {"frequency_cm-1": 404, "symmetry": "A2", "relative_intensity": null, "raman_active": false, "kinetic_energy": "O 73%, V 27%"}, {"frequency_cm-1": 425, "symmetry": "E (⊥ c)", "relative_intensity": 30, "raman_active": true, "kinetic_energy": "V 61%, O 39%"}, {"frequency_cm-1": 426, "symmetry": "B2", "relative_intensity": null, "raman_active": true, "kinetic_energy": "O 87%"}, {"frequency_cm-1": 452, "symmetry": "E (⊥ c)", "relative_intensity": 0, "raman_active": true, "kinetic_energy": "O 55%, V 45%"}, {"frequency_cm-1": 455, "symmetry": "A1 (∥ c)", "relative_intensity": 3, "raman_active": true, "kinetic_energy": "O 76%, V 24%"}, {"frequency_cm-1": 531, "symmetry": "A1 (∥ c)", "relative_intensity": 2, "raman_active": true, "kinetic_energy": "V 50%, O 50%"}, {"frequency_cm-1": 538, "symmetry": "B2", "relative_intensity": null, "raman_active": true, "kinetic_energy": "O 51%, V 49%"}, {"frequency_cm-1": 745, "symmetry": "E (⊥ c)", "relative_intensity": 97, "raman_active": true, "kinetic_energy": "O 75%, V 25%", "motion": "stretches V–O"}, {"frequency_cm-1": 781, "symmetry": "B1", "relative_intensity": null, "raman_active": true, "kinetic_energy": "O 66%, V 34%", "motion": "stretches V–O"}, {"frequency_cm-1": 809, "symmetry": "E (⊥ c)", "relative_intensity": 100, "raman_active": true, "kinetic_energy": "O 66%, V 34%", "motion": "stretches V–O"}, {"frequency_cm-1": 856, "symmetry": "B2", "relative_intensity": null, "raman_active": true, "kinetic_energy": "O 80%, V 20%", "motion": "stretches V–O"}, {"frequency_cm-1": 868, "symmetry": "E (⊥ c)", "relative_intensity": 0, "raman_active": true, "kinetic_energy": "O 88%", "motion": "stretches V–O"}, {"frequency_cm-1": 894, "symmetry": "A1 (∥ c)", "relative_intensity": 2, "raman_active": true, "kinetic_energy": "O 83%, V 17%", "motion": "stretches V–O"}, {"frequency_cm-1": 930, "symmetry": "A2", "relative_intensity": null, "raman_active": false, "kinetic_energy": "O 73%, V 27%", "motion": "stretches V–O"}, {"frequency_cm-1": 952, "symmetry": "E (⊥ c)", "relative_intensity": 0, "raman_active": true, "kinetic_energy": "O 79%, V 21%", "motion": "stretches V–O"}, {"frequency_cm-1": 961, "symmetry": "B2", "relative_intensity": null, "raman_active": true, "kinetic_energy": "O 76%, V 24%", "motion": "stretches V–O"}, {"frequency_cm-1": 962, "symmetry": "A1 (∥ c)", "relative_intensity": 12, "raman_active": true, "kinetic_energy": "O 77%, V 23%", "motion": "stretches V–O"}, {"frequency_cm-1": 1007, "symmetry": "A2", "relative_intensity": null, "raman_active": false, "kinetic_energy": "O 76%, V 24%", "motion": "stretches V–O"}, {"frequency_cm-1": 1012, "symmetry": "A1 (∥ c)", "relative_intensity": 21, "raman_active": true, "kinetic_energy": "O 74%, V 26%", "motion": "stretches V–O"}]}, "structure": {"cell": {"a": 8.898, "c": 5.614}, "sites": [["Rb", "4c", 0.1698, 0.6698, 0], ["V", "2a", 0, 0, 0.4695], ["V", "4c", 0.3664, 0.8664, 0.4749], ["O", "2a", 0, 0, 0.7546], ["O", "2b", 0.5, 0, 0.3594], ["O", "4c", 0.3703, 0.8703, 0.7655], ["O", "8d", 0.085, 0.1929, 0.3672]], "relaxed_in": "r²SCAN+U (U = 1 eV on V)", "starting_structure": "a calculated one from the Materials Project"}, "ground_state": {"method": "r²SCAN+U", "program": "dft", "energy_above_hull_meV_per_atom": 0, "magnetic_order": "ferromagnetic", "kind_of_order_is_decided_in_this_method": false}, "notes_on_the_results": {"notes": ["The second strongest line, at 745 cm⁻¹, is 97% as strong as the strongest, so a small error could make them change places.", "The Born charges, as means over directions and each element's atoms, are 1.27 for Rb, 3.72 for V and −1.71 for O. A line's dipole needn't follow from the mean Born charges, since their principal values run from 2.13 to 4.43 for V and from −5.12 to −0.56 for O.", "The remaining notes are on the crystal's structure and ground state.", "The magnetic order is undecided, since the lowest states are too close to rank with confidence."]}, "run_times": {"this_property": ["r²SCAN+U finite-difference Γ-point phonons with their ground state (26 atoms, 45 k-points, spin-polarised): 21 min on 16 vCPUs (AMD EPYC).", "r²SCAN+U single point with Berry-phase polarisation, 25 runs (26 atoms, 80 k-points, spin-polarised): 67 s to 4.0 min each on 16 vCPUs (AMD EPYC), summing to 63 min.", "r²SCAN+U single point with Berry-phase polarisation, 3 runs (26 atoms, 80 k-points, spin-polarised): 13 to 20 s each on one H100 GPU, summing to 47 s.", "HSE06 single point (26 atoms, 12 k-points, spin-polarised): 3.8 min on 16 vCPUs (AMD EPYC).", "HSE06 DFPT permittivity and Born charges with their ground state (26 atoms, 12 k-points, spin-polarised): 15 min on 32 vCPUs (AMD EPYC).", "Together these used 31 vCPU-hours and 47 s of an H100."]}}